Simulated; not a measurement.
{"formula": "Mn5TiO12", "space_group": "C2/m", "property": "orbital make-up of the electronic states", "method": {"name": "r²SCAN+U+rVV10 (U = 1.7 eV on Mn and 1.4 eV on Ti), with Löwdin's projections of the states", "program": "our DFT code", "known_error": "In our tests on eleven compounds of Cr to Ni, VASP's U, which acts on other orbitals than our DFT code's, gave the d states 1 to 9 points more of the valence edge, in one made the lowest empty state another band's, and moved the d states' centre up by up to 0.4 eV and the anion's p down by up to 0.6 in the five where those were compared, while another choice of orbitals often changes a share by 10 to 60% of itself."}, "notes": ["Our DFT code projects the states on free atoms' orbitals, made orthogonal by Löwdin's method, and our own script averages over energy, so counts and shares are approximate.", "A shell's centre is the mean energy of the middle 80% of its filled states, over all its element's atoms, and its marks are the means around their 10% and 90% points. Its count includes its share of the bonds, so a formally empty shell has one too.", "What a shell has below the lowest energy that is counted, as in the 2s bands of N, O and F, is left out, so its count can be short.", "Energies are from the valence-band top, and states are counted down to −12 eV. A shell may have gaps between its marks, so its centre is a mean and needn't be a level. Weight in a distant band can pull a mark far out, and the centre too.", "The U lowers the filled states of the shell that it acts on and raises the empty ones, so these figures depend on its size.", "The shares of the highest filled and the lowest empty state are means over any states that are degenerate with them. Those within 0.3 eV can differ, since a flatter band nearby can outweigh that state.", "The rest of the states lies in shells that aren't named, such as most elements' outer s, or in no orbital, as between the atoms. Most metals' empty p shells aren't projected on, so their neighbours' counts and shares take in part of that weight.", "The remaining notes are on the crystal's structure and ground state.", "In our tests on oxides, the gap in r²SCAN with a U missed measured ones by 0.5 eV on average, and was about as often too wide as too narrow.", "r²SCAN+U+rVV10 can choose the wrong magnetic order, or give one to a crystal that really has none."], "structure": {"cell": {"a": 4.995, "b": 8.651, "c": 8.984, "beta": 100.67}, "sites": [["Mn", "2a", 0, 0, 0], ["Mn", "4g", 0, 0.3332, 0], ["Mn", "4h", 0, 0.1667, 0.5], ["Ti", "2d", 0, 0.5, 0.5], ["O", "4i", 0.1945, 0, 0.6085], ["O", "4i", 0.3689, 0, 0.1065], ["O", "8j", 0.1313, 0.1667, 0.8939], ["O", "8j", 0.2069, 0.3292, 0.6085]], "relaxed_in": "r²SCAN+U+rVV10 (U = 1.7 eV on Mn and 1.4 eV on Ti)", "starting_structure": "a calculated one from the Alexandria database"}, "values": {"filled_shells": {"Mn 3d": {"electrons_per_atom": 4.8, "centre_eV": -3.82, "lower_mark_eV": -5.9, "upper_mark_eV": -1.3}, "Ti 3d": {"electrons_per_atom": 1.9, "centre_eV": -3.47, "lower_mark_eV": -5.3, "upper_mark_eV": -1.6}, "O 2p": {"electrons_per_atom": 4.8, "centre_eV": -2.78, "lower_mark_eV": -5.2, "upper_mark_eV": -0.7}}, "shares_within_0.3_eV_of_the_valence_band_top_percent": {"O 2p": 86, "Mn 3d": 11, "Ti 3d": 1, "the rest": 2}, "shares_within_0.3_eV_of_the_conduction_band_bottom_percent": {"Mn 3d": 53, "O 2p": 36, "Ti 3d": 4, "the rest": 8}, "shares_of_the_highest_filled_state_percent": {"O 2p": 83, "Mn 3d": 15, "the rest": 2}, "shares_of_the_lowest_empty_state_percent": {"Mn 3d": 56, "O 2p": 30, "Ti 3d": 5, "the rest": 9}, "other_spins_edge_below_the_valence_band_top_eV": 0.13, "other_spins_edge_above_the_conduction_band_bottom_eV": 0.68, "top_and_bottom_have_opposite_spins": false}, "ground_state": {"method": "r²SCAN+U+rVV10", "program": "our DFT code", "energy_above_hull_meV_per_atom": 104, "magnetic_order": "ferromagnetic"}, "run_times": {"this_property": ["Our DFT code, r²SCAN+U+rVV10 single point with density of states (18 atoms, 108 k-points, 1,183-point k-mesh for the density of states, spin-polarised): 81 s on 16 vCPUs (AMD EPYC)."]}}